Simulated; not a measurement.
{"formula": "SbO2F", "space_group": "Cc", "property": "doping limits", "method": {"name": "r²SCAN supercells of the charged native defects, at one k-point, corrected for their size, and set against HSE06's band edges", "program": "VASP 6.6.1, with our DFT code for the band edges and the permittivity, and pydefect 0.10.1 for the correction", "known_error": "Where two crystals' limits differed by 0.75 eV or more, the one with the lower value had reached the higher measured carrier density in 26 of 26 p-type pairs, mostly against three oxides, and 36 of 47 n-type ones, and in wide gaps the limits can be too hopeful by 0.7 eV or more."}, "notes": ["The limits are from vacancies of Sb, O and F; interstitial Sb, O and F; the antisites F on O, F on Sb, O on Sb, Sb on F, Sb on O and O on F. Net charges are in brackets, with any spin. With its electrons paired, each is taken at its usual charges, or, if it has none, at growing charges of both signs, up to one that is too great for it, and beyond 4 only as far as its ions' full charges lead. Unpaired electrons are tried where one of those states has a level for them. A listed state needn't be the defect's stable one anywhere in the gap, and at a high charge may include carriers that the host traps beside it. The supercell has 64 atoms, and its images lie 10.1 Å apart. There, at one mean-value k-point, away from Γ, VASP relaxed 93 defect structures with PBEsol, and then, with r²SCAN, each defect's best at each charge that it held. A relaxation stops, often at its first step in the second functional, once it is predicted to gain under 4 meV more in the first or 8 meV in the second, and that gain is counted. One that runs out of steps may have up to 50 meV left. The size correction (after Kumagai and Oba) uses a static permittivity of 8.8 to 14.1 by axis.", "A limit is the Fermi level at which the first of these native defects costs nothing, and says nothing of whether a dopant dissolves or is shallow. The growth may be as rich in F as the element is at 0 K, and isn't limited by the hot gas.", "The remaining notes are on the crystal's structure and ground state.", "The gap in r²SCAN is typically 20 to 30% too narrow, by our tests."], "caution": "Some of these results are doubtful; see the notes after them.", "structure": {"cell": {"a": 8.618, "b": 5.17, "c": 5.468, "beta": 124.58}, "sites": [["Sb", "4a", 0, 0.2185, 0], ["O", "4a", 0.0665, 0.0781, 0.7489], ["O", "4a", 0.2403, 0.3804, 0.2622], ["F", "4a", 0.4315, 0.0559, 0.7495]], "relaxed_in": "r²SCAN", "starting_structure": "a calculated one from the Materials Project"}, "values": {"host_band_gap_eV": 3.23, "p_type_limit_above_valence_band_eV": 2.22, "n_type_limit_below_conduction_band_eV": 0.19, "growth_for_these_limits": "the one that needs the least gas"}, "ground_state": {"method": "r²SCAN", "program": "our DFT code", "energy_above_hull_meV_per_atom": 24, "magnetic_order": "none"}, "notes_on_the_results": {"notes": ["Aligned by the mean electrostatic potential, HSE06's valence-band top lies 0.92 eV below r²SCAN's, and its conduction-band bottom 0.24 eV above r²SCAN's, whose gap is 2.08 eV with the supercell's settings. These values leave out spin–orbit coupling, which hardly changes the ground state's gap. The chemical potentials are bounded by the crystal's competing phases, calculated in our DFT code with r²SCAN at 0 K, and by O₂ at 1000 K and 1 bar, with free energies from CODATA and the NIST-JANAF tables. Any lower form of its own formula is ignored. These energies put the crystal 7 meV per atom above its competing phases of other formulas, which is within the functional's error, so it is taken as level with them, which narrows the chemical potentials' range or fixes them.", "p-type limit: 2.22 eV, counted from the valence-band top into the gap. With the Fermi level there, F on O (+) costs nothing. This is with chemical potentials, counted from the elements at 0 K, of −4.17 eV for Sb, −0.31 eV for O and −2.05 eV for F, in equilibrium with solid Sb₂O₅, solid SbOF₃ (structure by analogy) and solid SbF₄ from the Materials Project. By these energies the crystal can't form from O₂ at 1000 K and 1 bar (−1.10 eV for O), so the growth that needs the least of that gas is taken, whether or not it is the best. For p-type doping it is usually the worst. The limit depends on how stable solid SbOF₃ really is, for which only a predicted structure was used.", "In that growth, with the Fermi level at the valence-band top, the formation energies, in the order in which the donors would pin it, are −2.22 eV for F on O (+), −4.99 eV for interstitial Sb (5+), −3.92 eV for interstitial Sb (4+, spin 1/2), −2.83 eV for interstitial Sb (3+), −3.74 eV for Sb on F (4+), −1.75 eV for the O vacancy (2+), −3.81 eV for Sb on F (5+, spin 1/2), −3.68 eV for Sb on O (5+), −4.90 eV for Sb on O (7+), −4.08 eV for Sb on O (6+, spin 1/2), −3.94 eV for Sb on F (6+), −2.32 eV for Sb on O (4+, spin 1/2), −0.53 eV for the F vacancy (+), −1.02 eV for Sb on O (3+), −0.98 eV for Sb on F (3+, spin 1/2), 0.60 eV for Sb on F (2+), 0.60 eV for the O vacancy (+, spin 1/2), 1.47 eV for Sb on O (2+, spin 1/2), 2.60 eV for O on Sb (3+), 2.11 eV for O on Sb (2+, spin 3/2), 1.14 eV for interstitial F (+), 4.92 eV for F on Sb (2+), 3.41 eV for Sb on O (+), 4.65 eV for O on Sb (+) and 6.03 eV for F on Sb (+, spin 1/2). Where a defect costs more at a greater charge, by these energies it never takes that charge with the Fermi level in the gap. For F on Sb (4+) there is only a rough estimate from PBEsol, by which it would pin the Fermi level later. F on O (+) has 2 Sb at 2.04 Å, where O had 2 Sb at 1.91 Å.", "n-type limit: 0.19 eV, counted from the conduction-band bottom into the gap. With the Fermi level there, O on F (−) costs nothing. This is in the same growth. The limit depends on how stable solid SbOF₃ really is, for which only a predicted structure was used.", "In that growth, with the Fermi level at the conduction-band bottom, the formation energies, in the order in which the acceptors would pin it, are −0.19 eV for O on F (−), 2.59 eV for interstitial O (2−), 1.59 eV for interstitial F (−), 8.19 eV for the Sb vacancy (5−), 6.77 eV for the Sb vacancy (4−, spin 1/2), 7.66 eV for O on Sb (4−, spin 1/2), 12.87 eV for F on Sb (6−), 6.68 eV for O on Sb (3−), 9.15 eV for F on Sb (4−), 2.41 eV for the F vacancy (−), 8.12 eV for F on Sb (3−, spin 1/2), 6.16 eV for O on Sb (2−, spin 1/2), 3.09 eV for interstitial O (−, spin 1/2), 7.26 eV for F on Sb (2−), 8.27 eV for Sb on F (2−), 6.42 eV for O on Sb (−, spin 1), 7.14 eV for F on Sb (−, spin 1/2) and 7.69 eV for Sb on F (−, spin 1/2). Where a defect costs more at a greater charge, by these energies it never takes that charge with the Fermi level in the gap. O on F (−) has 2 Sb at 1.95 Å, where F had 2 Sb at 2.09 to 2.12 Å.", "HSE06 often falls short in a gap this wide. DD-RSH-CAM, a hybrid whose exact exchange follows the crystal's screening in r²SCAN, puts the band edges 4.9 eV apart, by our DFT code and without spin–orbit coupling. In oxides that is often 0.5 eV or more too wide. With its edges in place of HSE06's, the same defects would give a p-type limit of 3.56 eV and an n-type limit of 0.55 eV. In our tests on four oxides and nitrides, published n-type limits lay within about 0.2 eV of DD-RSH-CAM's, and three p-type ones between the two hybrids'.", "F on Sb (5−), O on Sb (5−), Sb on F (4−), Sb on F (3−) and Sb on O (−) are left out, since each doesn't hold that charge here, and gives electrons to the conduction band or to distant atoms. Whether a defect holds a charge was tested only in PBEsol or r²SCAN, so a state that is left out might be held with the Fermi level between r²SCAN's band edge and HSE06's. The n-type limit lies beyond r²SCAN's own band edge, so such a state could pin the Fermi level sooner. A hole or an electron in a wide orbital that is made of a band's own states is taken to move with that band's edge from r²SCAN to HSE06. The formation energies above include that change, which is 0.24 eV for Sb on F (3+, spin 1/2) and 0.48 eV for F on Sb (6−).", "The remaining notes are on the crystal's structure and ground state.", "The crystal lies 24 meV per atom above another structure of this formula, one from our own calculations in space group P2_1/c, whose strongest bonds, judged by their lengths, form layers."]}, "run_times": {"this_property": ["Our DFT code, r²SCAN single point (8 atoms, 100 k-points): 8 s on 4 vCPUs (Intel Xeon 6975P-C).", "Our DFT code, HSE06 single point with band energies (8 atoms, 100 k-points, bands at 2 k-points): 24 s on 16 vCPUs (Intel Xeon).", "Our DFT code, r²SCAN single point with band energies (8 atoms, 196 k-points, bands at 4 k-points): 11 s on 4 vCPUs (Intel Xeon).", "Our DFT code, r²SCAN DFPT Γ-point phonons, permittivity and Born charges with their ground state (8 atoms, 144 k-points, further k-points of its own for the field's response): 36 s on 16 vCPUs (Intel Xeon).", "pydefect, finite-size charge corrections, 138 runs: 1 to 4 s each on 4 vCPUs (AMD EPYC), summing to 5.9 min.", "Our DFT code, r²SCAN DFPT permittivity and Born charges with their ground state (8 atoms, 144 k-points, further k-points of its own for the field's response): 45 s on 4 vCPUs (Intel Xeon 6975P-C).", "Our DFT code, RPA@r²SCAN dielectric matrix at one q-point with its ground state (8 atoms, 4 k-points, 900 empty bands, 150 eV screening cutoff): 20 s on 16 vCPUs (Intel Xeon).", "Our DFT code, DD-RSH-CAM single point (8 atoms, 100 k-points): 28 s on 16 vCPUs (Intel Xeon).", "Our DFT code, DD-RSH-CAM's screened stand-in single point with band energies (8 atoms, 100 k-points, bands at 2 k-points): 61 s on 16 vCPUs (Intel Xeon).", "Its runs, timed or not, include those on the perfect crystal, and any on an element, but not those behind its hull of competing phases."]}}